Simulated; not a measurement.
{"fragment": "CH3Cl", "formula": "CH3Cl", "face": "CoSi₂(110)", "about": "Part of a network of reactions for the thermal atomic layer deposition of CoSi2 on itself. The slab was cut from the crystal at rev-vdW-DF2's lattice (a = 5.349 Å), and is 7.6 Å thick, with its lowest 60% of atoms held and Co and Si outermost. In rev-vdW-DF2 its surface energy is 16% above that of the lowest face that was tried, (111), at chemical potentials midway between those of the film's equilibria with its two neighbouring solids. In rev-vdW-DF2's tests of this slab with Cl, CO and an adatom, a finer k-mesh than the energies' moved an energy of adsorption by up to 0.03 eV (1.8%), a wider cell (where the site was the same) by 0.02 eV (1.3%), and more held layers by 0.03 eV (1.8%), where the percentages are of those energies' mean size.", "method": "Plane-wave PAW DFT. rev-vdW-DF2 made the structures and vibrations, from starts that learned potentials proposed, and r²SCAN+rVV10, optB88-vdW and RPBE are single points on those structures. optB88-vdW is close kin to rev-vdW-DF2, so their agreement shows little, and RPBE has no dispersion, so it binds large fragments too weakly. A star marks what is adsorbed. Each fragment is alone in its cell on a clean face, where a film that grows is crowded and rough. Energies are electronic, with no zero-point energy unless they say so. The slab is Co30Si60, with its lowest 54 atoms held, in a cell of 1.21 nm² by 25 Å, with a dipole correction. Its k-mesh is 2×2 shifted for structures and 3×3 shifted for energies, which are extrapolated from a Gaussian smearing of 0.2 eV. Each energy had a search for lower electronic states. rev-vdW-DF2's also tested for a magnet, and the other methods have spin only where it found one. Free molecules and solids were relaxed in rev-vdW-DF2 too, in cells and meshes of their own, and each method has one cutoff for them and the slab. Atoms count as bonded within 1.22 times the sum of their covalent radii plus 0.1 Å, and hollows of different stacking aren't told apart. Wavenumbers are with the slab held still, so by the reduced mass the stretch of a bond to one of its atoms is too low, by up to about half where that atom is much the lighter.", "search": "The learned potential PET-MAD relaxed 40 starts, which were made by docking it at random sites. It then tried 16 changes to the lowest. Another learned potential relaxed 96 more starts. DFT relaxed 5 of the proposed structures.", "known_errors": ["Against 9 binding energies of H, O and small molecules on Ru, Rh and Ir, derived from measurements, the mean absolute error was 0.33 eV (29% of the mean size) in rev-vdW-DF2, 0.49 (43%) in r²SCAN+rVV10, 0.33 (29%) in optB88-vdW and 0.29 (25%) in RPBE. In rev-vdW-DF2, all of them were too strong. RPBE's error is mostly that of NH₃ and two alkanes, which it binds too weakly or not at all. In rev-vdW-DF2, 7 differences between them of over 0.2 eV (0.61 on average) were 25% off, and 100% had the right sign. So rev-vdW-DF2 missed our pass mark (0.2 eV and 25%, with differences under 50% off and 85% right in sign). Trends between faces are barely tested. No measured case had a halogen, a precursor or a large ligand, or was on Mo or a compound.", "A random 75 early fragments were searched again, about three times as hard and from another seed. In rev-vdW-DF2 that found a state over 0.1 eV lower (3% of a mean formation energy) in 6 of them, by at most 0.8 eV. The larger ones among them had had about 50 to 65 starts on PET-MAD, where later ones have 112."], "adsorption_energy_eV": {"reaction": "CH3Cl(g) → CH3Cl*", "rev-vdW-DF2": -0.55, "r²SCAN+rVV10": -0.62, "optB88-vdW": -0.6, "RPBE": -0.02, "range": "0.60 eV, 134% of their mean size (0.07 eV without RPBE)", "signs": "too near zero to tell"}, "formation_energy_eV": {"reaction": "CH4(g) + HCl(g) → CH3Cl* + H2(g)", "rev-vdW-DF2": 0.3, "r²SCAN+rVV10": 0.32, "optB88-vdW": 0.23, "RPBE": 0.91, "range": "0.68 eV, 155% of their mean size (0.09 eV without RPBE)", "signs": "agree"}, "desorption": {"about": "Whole, by detailed balance with an ideal gas, assuming that every collision sticks with no barrier, on 15 sites a nm². It may react sooner. The adsorbate's atoms vibrate harmonically on a rigid slab, with imaginary modes and those under 50 cm⁻¹ raised to that, which understates the entropy of what is loosely bound.", "°C": [200, 300, 400], "rev-vdW-DF2_zero_point_change_on_adsorbing_eV": 0.03, "free_energy_of_adsorption_at_10_Pa_eV": {"rev-vdW-DF2": [0.56, 0.77, 0.98], "r²SCAN+rVV10": [0.48, 0.69, 0.91], "optB88-vdW": [0.51, 0.72, 0.94]}, "log10_rate_constant_per_s": {"rev-vdW-DF2": [10.0, 10.8, 11.4], "r²SCAN+rVV10": [9.2, 10.1, 10.8], "optB88-vdW": [9.5, 10.4, 11.0], "range": [0.8, 0.7, 0.6]}, "unbound_at_this_structure_or_too_weakly_bound_for_a_rate_in": ["RPBE"]}, "in_rev-vdW-DF2": {"bonded": "Cl to 1 Co", "bonds_to_the_slab_Å": {"Cl5–Co(s)": [2.4]}, "own_bonds_Å": {"C1–H2": 1.09, "C1–H3": 1.09, "C1–H4": 1.09, "C1–Cl5": 1.81}, "bader_charge_e": 0.03, "bader_charges_e": {"C1": 0.1, "H2": 0.06, "H3": 0.06, "H4": 0.06, "Cl5": -0.26}, "work_function_eV": {"clean": 5.09, "with_it": 4.49}, "d_band_centre_of_the_bonded_atoms_when_clean_eV": -1.17, "largest_move_of_a_slab_atom_Å": 0.15, "wavenumbers_cm-1": "34 63 67 124 127 170 646 988 990 1312 1407 1414 2968 3071 3088", "structure_Å": "C1 0.00 0.00 3.24; H2 0.17 1.02 2.89; H3 -0.10 -0.04 4.33; H4 0.78 -0.68 2.88; Cl5 -1.58 -0.56 2.55; Co(s) -1.50 -0.54 0.15"}, "run_times": ["a search for a fragment's poses with the learned potential PET-MAD (95 atoms): 277 s on 16 vCPUs (AMD EPYC).", "relaxations with a learned potential, and not DFT (95 atoms): 15 s on one shared H100.", "rev-vdW-DF2 relaxation of a slab, 6 runs (90 to 95 atoms): 25 to 451 s each on 16 vCPUs (AMD EPYC, Intel Xeon).", "rev-vdW-DF2 single point on a slab, with a search for lower electronic states, 3 runs (90 to 95 atoms): 59 to 470 s each on 16 vCPUs (AMD EPYC, Intel Xeon).", "r²SCAN+rVV10 single point on a slab, with a search for lower electronic states, 2 runs (90 to 95 atoms): 132 to 225 s each on 16 vCPUs (AMD EPYC).", "optB88-vdW single point on a slab, with a search for lower electronic states, 2 runs (90 to 95 atoms): 59 to 154 s each on 16 vCPUs (AMD EPYC, Intel Xeon).", "RPBE single point on a slab, with a search for lower electronic states, 2 runs (90 to 95 atoms): 38 to 81 s each on 16 vCPUs (AMD EPYC, Intel Xeon).", "rev-vdW-DF2 force constants of an adsorbate by finite differences in the DFT code (95 atoms): 756 s on 16 vCPUs (AMD EPYC)."]}